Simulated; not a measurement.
{"formula": "Dy3Si3O10F", "space_group": "P2_1/c", "property": "orbital make-up of the electronic states", "method": {"name": "r²SCAN, with Löwdin's projections of the states", "program": "our DFT code", "known_error": "In our tests on 61 crystals, our DFT code and VASP agreed within 0.05 eV on a centre and 1 point on a share nine times in ten, but another choice of orbitals often changes a share by 10 to 60% of itself, and typically moves a centre by 0.1 eV, or by 0.3 for an early metal's d and 0.7 for a metal's p."}, "notes": ["Our DFT code projects the states on free atoms' orbitals, made orthogonal by Löwdin's method, and our own script averages over energy, so counts and shares are approximate.", "A shell's centre is the mean energy of the middle 80% of its filled states, over all its element's atoms, and its marks are the means around their 10% and 90% points. Its count includes its share of the bonds, so a formally empty shell has one too.", "What a shell has below the lowest energy that is counted, as in the 2s bands of N, O and F, is left out, so its count can be short.", "Energies are from the valence-band top, and states are counted down to −12 eV. A shell may have gaps between its marks, so its centre is a mean and needn't be a level. Weight in a distant band can pull a mark far out, and the centre too.", "The shares of the highest filled and the lowest empty state are means over any states that are degenerate with them. Those within 0.3 eV can differ, since a flatter band nearby can outweigh that state.", "The d shell of Dy is wide enough to take in part of the neighbours' states, so its weight in the filled states can be too high.", "The remaining notes are on the crystal's structure and ground state.", "Dy is calculated as trivalent, with its 4f electrons held in the core, so their moment and levels are left out. Its PAW file is pslibrary's, regenerated with an added f projector that was set by agreement with VASP.", "The gap in r²SCAN is usually too narrow, but the 4f levels that are left out, above all Pr's and Tb's, can really lie inside a wide gap, and make the real one narrower still."], "caution": "Some of these results are doubtful; see the notes after them.", "structure": {"cell": {"a": 7.321, "b": 11.137, "c": 11.919, "beta": 120.31}, "sites": [["Dy", "4e", 0.0951, 0.2287, 0.1886], ["Dy", "4e", 0.2435, 0.0319, 0.981], ["Dy", "4e", 0.305, 0.098, 0.5043], ["Si", "4e", 0.2145, 0.5377, 0.2084], ["Si", "4e", 0.2165, 0.5868, 0.7408], ["Si", "4e", 0.3782, 0.745, 0.1107], ["O", "4e", 0.0063, 0.6044, 0.1926], ["O", "4e", 0.0113, 0.1448, 0.8032], ["O", "4e", 0.1505, 0.0242, 0.1377], ["O", "4e", 0.1542, 0.0889, 0.6297], ["O", "4e", 0.2139, 0.6799, 0.4836], ["O", "4e", 0.3032, 0.6088, 0.1226], ["O", "4e", 0.3499, 0.5503, 0.8919], ["O", "4e", 0.3883, 0.6778, 0.732], ["O", "4e", 0.3966, 0.2271, 0.3809], ["O", "4e", 0.3968, 0.522, 0.3612], ["F", "4e", 0.2548, 0.2151, 0.0603]], "relaxed_in": "r²SCAN", "starting_structure": "a measured one from the Crystallography Open Database"}, "values": {"filled_shells": {"Dy 5d": {"electrons_per_atom": 1.1, "centre_eV": -2.95, "lower_mark_eV": -4.9, "upper_mark_eV": -1.0}, "Si 3p": {"electrons_per_atom": 0.9, "centre_eV": -3.97, "lower_mark_eV": -6.1, "upper_mark_eV": -2.1}, "O 2p": {"electrons_per_atom": 5.1, "centre_eV": -2.28, "lower_mark_eV": -5.1, "upper_mark_eV": -0.5}, "F 2p": {"electrons_per_atom": 5.5, "centre_eV": -3.76, "lower_mark_eV": -4.7, "upper_mark_eV": -2.4}}, "shares_within_0.3_eV_of_the_valence_band_top_percent": {"O 2p": 95, "Dy 5d": 2, "Si 3p": 1, "F 2p": 1, "the rest": 2}, "shares_within_0.3_eV_of_the_conduction_band_bottom_percent": {"Dy 5d": 26, "O 2p": 3, "Si 3p": 3, "the rest": 68}, "shares_of_the_highest_filled_state_percent": {"O 2p": 96, "Dy 5d": 1, "Si 3p": 1, "the rest": 1}, "shares_of_the_lowest_empty_state_percent": {"Dy 5d": 15, "Si 3p": 2, "O 2p": 2, "the rest": 81}}, "ground_state": {"method": "r²SCAN", "program": "our DFT code", "energy_above_hull_meV_per_atom": 0, "magnetic_order_without_4f_moments": "none"}, "notes_on_the_results": {"notes": ["The rest of the states lies in shells that aren't named, such as most elements' outer s, or in no orbital, as between the atoms. At the conduction-band bottom it is so large that the named shells are a poor description. Most metals' empty p shells aren't projected on, so their neighbours' counts and shares take in part of that weight."]}, "run_times": {"this_property": ["Our DFT code, r²SCAN single point with density of states (68 atoms, 36 k-points, 240-point k-mesh for the density of states): 3.4 min on 16 vCPUs (AMD EPYC)."]}}